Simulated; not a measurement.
{"formula": "Ba2PtAuZn6", "space_group": "Fm-3m", "property": "Mössbauer parameters", "of": {"nucleus": "197Au"}, "method": {"name": "r²SCAN", "program": "dft", "known_error": "In our tests on ten salts, and no alloy, its splittings missed the measured ones by 0.4 mm/s on average, and by as much where they were small."}, "notes": ["The parameters are for atoms at rest. They are calculated with harder PAW data than usual. Velocities are for the γ ray of 77.3 keV.", "The hyperfine field rests on the calculated magnetic order, leaves out its orbital and dipolar parts, which can be as large, and isn't given as a value. It has hardly been tested at this nucleus, and may be several times off.", "The line was fitted to shifts from −1.47 to +2.45 mm/s, so one outside that range may be further off.", "The values leave out spin–orbit coupling."], "caution": "The crystal's structure or ground state is in some doubt; see the notes after the results.", "structure": {"cell": {"a": 9.839}, "sites": [["Ba", "8c", 0.25, 0.25, 0.25], ["Pt", "4a", 0, 0, 0], ["Au", "4b", 0.5, 0.5, 0.5], ["Zn", "24e", 0.2472, 0, 0]], "relaxed_in": "r²SCAN", "starting_structure": "a calculated one from the Alexandria database"}, "values": {"sites": {"Au": {"isomer_shift_mm_per_s": null, "quadrupole_splitting_mm_per_s": 0, "contact_hyperfine_field_T": null}}}, "ground_state": {"method": "r²SCAN", "program": "dft", "energy_above_hull_meV_per_atom": 94, "magnetic_order": "ferromagnetic", "kind_of_order_is_decided_in_this_method": false}, "notes_on_the_results": {"notes": ["At Au the isomer shift comes out as +3.91 mm/s.", "At Au the calculation gives a contact hyperfine field of −4.5 T, counted as positive along the crystal's net spin moment.", "By Löwdin's projections, Au's d orbitals hold 9.71 electrons. These counts move charge from anions to cations, so they compare only between sites with like neighbours, and to about 0.03 electron.", "The isomer shift is against a source in Pt, from the density at the nucleus by a straight line that is fitted to the measured shifts of 12 sites. It misses those by nearly a fifth of their range, so the shift isn't given as a value.", "The remaining notes are on the crystal's structure and ground state.", "The magnetic order is undecided, since the lowest states are too close to rank with confidence. DFT often gives a metal weak moments that the real one lacks, so this one's may not be real."]}, "run_times": {"this_property": ["r²SCAN single point with electric field gradients, 2 runs (10 atoms, spin-polarised, 800 eV cutoff): 39 s (9×9×9 k-mesh) and 63 s (12×12×12 k-mesh) on 16 vCPUs (AMD EPYC).", "r²SCAN single point (10 atoms, 7×7×7 k-mesh, spin-polarised): 55 s on 4 vCPUs (Intel Xeon).", "Together these used 31 vCPU-minutes."]}}